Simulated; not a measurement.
{"formula": "SiO2", "space_group": "R-3m", "property": "spin–orbit splittings at the band edges", "method": {"name": "r²SCAN with spin–orbit coupling", "program": "dft", "known_error": "In our tests on 11 semiconductors with no atom heavier than tellurium, r²SCAN's split-off energies were typically 5% under the measured ones (in Carrier and Wei, arXiv:cond-mat/0403409), while its gaps are usually too narrow, and its spin splittings have had only one test against measurement (Sakano et al., arXiv:1205.3005)."}, "notes": ["The bands, and so the gap, were made self-consistent with spin–orbit coupling, with no atom moved.", "The crystal has an inversion, which with time reversal keeps every level twofold, so no band's spins are split.", "The remaining notes are on the crystal's structure and ground state.", "The gap in r²SCAN is typically 20 to 30% too narrow, by our tests."], "caution": "The crystal's structure or ground state is in some doubt; see the notes after the results.", "structure": {"cell": {"a": 13.601, "c": 14.837}, "sites": [["Si", "36i", 0.0001, 0.2287, 0.1043], ["O", "18f", 0.2624, 0, 0], ["O", "18g", 0.3527, 0, 0.5], ["O", "18h", 0.099, 0.901, 0.8788], ["O", "18h", 0.1201, 0.8799, 0.1304]], "relaxed_in": "r²SCAN", "starting_structure": "a calculated one from the Materials Project"}, "values": {"r²SCAN_gap_without_the_coupling_eV": 6.58, "r²SCAN_gap_with_the_coupling_eV": 6.58, "valence_top_at": "Γ", "conduction_bottom_at": "Γ", "valence_spin_splitting_meV": 0, "valence_spin_splitting_coefficient_α_eV_Å": 0, "conduction_spin_splitting_meV": 0, "conduction_spin_splitting_coefficient_α_eV_Å": 0}, "measured": ["Measured on SiO2 (amorphous, fused silica): band gap 9.0 eV (298 K).", "Measured on SiO2 (phase not stated): band gap 9.0 eV (300 K).", "Measured on SiO2 (amorphous): band gap 8.9 eV (approximate)."], "ground_state": {"method": "r²SCAN", "program": "dft", "energy_above_hull_meV_per_atom": 21, "magnetic_order": "none"}, "notes_on_the_results": {"notes": ["Without the coupling, neither edge is a threefold level that lies clear of the other bands, so no split-off energy is given.", "The remaining notes are on the crystal's structure and ground state.", "The crystal lies 21 meV per atom above another structure of this formula, a measured one (COD 9005017) in space group P3_221."]}, "run_times": {"this_property": ["r²SCAN+SOC single point with band energies (36 atoms, 3×3×3 k-mesh, with a search for the band edges over many further k-points): 31 s on 16 vCPUs (AMD EPYC)."]}}